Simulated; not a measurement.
{"formula": "Ta2N3", "space_group": "Pnma", "property": "Seebeck coefficient against doping and temperature", "of": {"carriers": "holes"}, "method": {"name": "Boltzmann equation at a constant relaxation time, on HSE06's bands with spin–orbit coupling, as our own script fitted them to its levels and r²SCAN's", "program": "The DFT code and BoltzTraP2 26.3.1", "known_error": "In our tests on five undoped semimetals at 300 K, it had the wrong sign in two, and missed the measured coefficients by 8 to 79 μV/K, while it gave another, Fe₂VAl, a false gap of about 1 eV. In later tests with the DFT code on ScAs and WSi₂, whose bands overlap by over 1 eV, it had the right signs, and missed their small coefficients by up to 7 μV/K. Our only test on a doped crystal whose bands overlap by over 0.1 eV in r²SCAN was Cu₃SbSe₄, which is really a semiconductor, and there it missed measured coefficients by up to 370 μV/K. Our checks add no k-points between the lines that a note describes, so a value can occasionally be off by several times what they show, above all where many bands cross near an edge, as in a supercell."}, "notes": ["Each mass is that of one parabolic band with as many holes and the same conductivity or Seebeck coefficient. Those are of the holes alone, and count the undoped crystal's own among them.", "The values without an axis are for grains of all orientations side by side.", "While one sign of carrier conducts, the coefficient depends on how the relaxation time changes with energy, and not on its length. The second set of values has scattering in proportion to the density of states, which in doped crystals missed measurements by more, nearly always falling short, and sometimes had the wrong sign. Among undoped semimetals it had the measured sign in CoSi, NbP, NbAs, TaAs and ScAs, but on r²SCAN's bands not in Fe₂VAl.", "Doping only moves the Fermi level in the static crystal's bands, which is crude at 10²¹ per cm³. Phonon drag and polarons are left out, and whether the crystal can be so doped or so heated isn't calculated."], "caution": "Some of these results are doubtful; see the notes after them.", "structure": {"cell": {"a": 8.19, "b": 2.981, "c": 8.148}, "sites": [["Ta", "4c", 0.021, 0.25, 0.1869], ["Ta", "4c", 0.1938, 0.25, 0.5051], ["N", "4c", 0.121, 0.25, 0.9515], ["N", "4c", 0.2802, 0.25, 0.1998], ["N", "4c", 0.4535, 0.25, 0.8747]], "relaxed_in": "r²SCAN", "starting_structure": "a calculated one from the Materials Cloud three-dimensional crystals database, as copied in the data set Massive Atomic Diversity"}, "values": {"net_doping_per_cm3": [1e+18, 1e+19, 1e+20, 1e+21], "seebeck_coefficient_microvolt_per_K": {"300 K": [6, 6, 6, 4], "600 K": [12, 12, 11, 9], "900 K": [17, 17, 17, 13]}, "seebeck_coefficient_with_scattering_by_density_of_states_microvolt_per_K": {"300 K": [12, 12, 11, 4], "600 K": [20, 20, 19, 12], "900 K": [29, 29, 28, 22]}, "seebeck_coefficient_by_axis_microvolt_per_K": {"a": {"300 K": [4, 4, 4, 2], "600 K": [7, 7, 7, 5], "900 K": [9, 9, 9, 6]}, "b": {"300 K": [6, 6, 6, 3], "600 K": [11, 11, 10, 6], "900 K": [15, 15, 14, 10]}, "c": {"300 K": [13, 13, 13, 13], "600 K": [27, 27, 27, 30], "900 K": [45, 45, 45, 47]}}, "conductivity_over_relaxation_time_1e18_per_ohm_m_s": {"300 K": [170, 170, 170, 180], "600 K": [170, 170, 170, 180], "900 K": [170, 170, 170, 170]}, "conductivity_over_relaxation_time_by_axis_1e18_per_ohm_m_s": {"a": {"300 K": [120, 120, 120, 120], "600 K": [120, 120, 120, 120], "900 K": [120, 120, 120, 120]}, "b": {"300 K": [340, 340, 340, 350], "600 K": [330, 330, 340, 350], "900 K": [330, 330, 330, 340]}, "c": {"300 K": [52, 53, 53, 58], "600 K": [54, 54, 54, 60], "900 K": [56, 56, 56, 62]}}, "undoped_seebeck_coefficient_microvolt_per_K": {"300 K": 6, "600 K": 12, "900 K": 17}, "undoped_seebeck_coefficient_with_scattering_by_density_of_states_microvolt_per_K": {"300 K": 12, "600 K": 20, "900 K": 29}, "undoped_seebeck_coefficient_by_axis_microvolt_per_K": {"a": {"300 K": 4, "600 K": 7, "900 K": 9}, "b": {"300 K": 6, "600 K": 11, "900 K": 15}, "c": {"300 K": 13, "600 K": 27, "900 K": 45}}, "undoped_conductivity_over_relaxation_time_1e18_per_ohm_m_s": {"300 K": 170, "600 K": 170, "900 K": 170}, "undoped_conductivity_over_relaxation_time_by_axis_1e18_per_ohm_m_s": {"a": {"300 K": 120, "600 K": 120, "900 K": 120}, "b": {"300 K": 340, "600 K": 330, "900 K": 330}, "c": {"300 K": 52, "600 K": 54, "900 K": 56}}, "undoped_carriers_of_each_sign_per_cm3": {"300 K": 7e+21, "600 K": 7e+21, "900 K": 6.9e+21}, "fermi_level_below_the_valence_band_top_eV": {"300 K": [0.56, 0.56, 0.57, 0.62], "600 K": [0.56, 0.56, 0.57, 0.62], "900 K": [0.57, 0.57, 0.57, 0.62]}, "conductivity_mass_in_electron_masses": {"300 K": [2.7, 2.7, 2.7, 2.7], "600 K": [2.7, 2.7, 2.7, 2.7], "900 K": [2.7, 2.7, 2.7, 2.7]}, "seebeck_mass_in_electron_masses": {"300 K": [1.2, 1.2, 1.2, 1.0], "600 K": [1.2, 1.2, 1.2, 1.0], "900 K": [1.2, 1.2, 1.2, 1.1]}, "highest_power_factor_over_relaxation_time_1e10_W_per_m_K2_s": {"300 K": 0.72, "600 K": 2.3, "900 K": 4.7}, "doping_at_that_power_factor_per_cm3": {"300 K": 1e+17, "600 K": 1e+17, "900 K": 1e+17}, "seebeck_coefficient_at_that_power_factor_microvolt_per_K": {"300 K": 6, "600 K": 12, "900 K": 17}, "overlap_of_these_bands_eV": 1.83}, "ground_state": {"method": "r²SCAN", "program": "dft", "energy_above_hull_meV_per_atom": 55, "magnetic_order": "none"}, "notes_on_the_results": {"notes": ["The bands are r²SCAN's, corrected by a fit to HSE06's own levels at 42 k-points. Near the edges the fit misses a point that is left out of it by about 6 meV, on average.", "The bands have an overlap of 1.83 eV. A narrow gap or an overlap can change much with the method, and these results with it. HSE06 was made self-consistent on a thin k-mesh, which can widen a narrow gap by about 0.05 eV.", "Within 0.3 eV of their top, the valence bands have maxima at a point near k = (0, 0.45, 0.48) (2 valleys). Here k is in the reciprocal axes of the conventional cell. Valleys with a barrier of under 15 meV between them count as one. Where two bands cross, the interpolation can make the crossing look like a valley.", "The sums count the calculated bands' states within 1.2 eV of the band edges, with BoltzTraP2's limit on the Fermi function's argument (fd._FD_XMAX) set to 60. For the second set, our script finds the mean squared velocity at each energy in bins of 0.005 meV, on up to eight randomly shifted k-meshes.", "BoltzTraP2 interpolated the bands from 2,132 k-points that symmetry leaves distinct, and misses further points in and around the overlap by about 1 meV. The crystal's lattice planes lie up to 8.2 Å apart, so each k-point near a band edge was put on a line of 12 across the zone, at right angles to those planes. As a check, the sums were repeated with lines of half as many, and with a Fourier series that is smoother from one line to the next, and on a coarser mesh of the interpolated bands, each time with other random shifts. That changes the given tables of Seebeck coefficients and conductivities by 4% or less, with a coefficient's size taken as at least 86 μV/K and at most 500.", "If the real crystal has a gap, even HSE06 may leave it too narrow or closed, since the structure was relaxed without one, which can move the bonds that set it.", "The undoped crystal's own electrons and holes change the coefficient by 10 μV/K or more up to 10²¹ per cm³ at 300 K, up to 10²¹ at 600 K and up to 10²¹ at 900 K, and the second set's often at heavier doping and lower temperature too. Those values hang on the overlap, and on giving electrons and holes the same relaxation time.", "The undoped values hang on the overlap, and the coefficient above all on the assumption that electrons and holes have the same relaxation time.", "The highest power factor is sought among the dopings of 10¹⁷ to 10²¹ per cm³ that give the coefficient the carriers' own sign, and leave the Fermi level within 0.5 eV of the overlap. At 300, 600 and 900 K it is still rising at one of those limits. At 300, 600 and 900 K its coefficient is under 100 μV/K in size, so the carriers' own conduction of heat would leave a poor thermoelectric."]}, "run_times": {"this_property": ["r²SCAN+SOC single point with band energies, 30 runs (20 atoms, 264 k-points): from 21 s (bands at 12 k-points) to 6.8 min (bands at 88 k-points) on 16 vCPUs, summing to 43 min.", "Gaussian-process model of a hybrid's correction to the bands, 3 runs: 2 s each on 4 vCPUs (AMD EPYC), summing to 6 s.", "HSE06+SOC single point with band energies, 3 runs (20 atoms, 24 k-points, light settings): from 7.5 min (bands at 9 k-points) to 11 min (bands at 12 k-points) on 16 vCPUs (AMD EPYC), summing to 28 min.", "BoltzTraP2, band interpolation and Boltzmann transport, 4 runs (20 atoms, 14 bands): from 53 s to 2.3 min (both of those: 2,132 irreducible k-points) on 4 vCPUs (AMD EPYC), summing to 6.3 min.", "BoltzTraP2, band interpolation and search for valleys (20 atoms, 14 bands, 807 irreducible k-points): 24 s on 4 vCPUs (AMD EPYC).", "Together these used 19 vCPU-hours."]}}